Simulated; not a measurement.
{"material": "4 layers of WS₂, stacked as AbA BcB CaC AcA", "series": ["4 layers of WS₂: the stacking changes"], "method": "Plane-wave PAW DFT in VASP, with static nuclei and a dipole correction, for a free-standing stack. It's relaxed in r²SCAN+rVV10 at 380 eV and 12×12 k-points, and again in each of rev-vdW-DF2, optB86b-vdW and LDA, on that method's own lattice. The lattice is the lone layer's. HSE06-D3(BJ) gives single points on the r²SCAN+rVV10 structures, at 350 eV and 6×6 k-points. Levels are generalised Kohn–Sham ones, on the mesh and the lines of symmetry, or for HSE06 on its mesh and at the main method's edges and valleys. Spin–orbit coupling is left out unless it's named, and starts with spin were tried in r²SCAN+rVV10. Each layer's type of structure is assumed, and it may never have been made in that form. The stacking is chosen, and keeps its threefold symmetry. It needn't be the lowest. The FFT grids are set by hand, so that compared runs share them, and VASP warns wherever one is under its accurate size.", "definitions": "A stacking's letters are its planes' sites from the bottom, with capitals for the anions and a space between layers. Two layers are parallel if the sites run the same way from the first plane of each to its second. The binding energy is against the layers alone on the same lattice, per area of one interface, and a spacing is between the facing planes of atoms. The potential's step is the electrostatic potential in the vacuum above less that below, and so is positive where the dipole points up. An electron's vacuum level is that much higher below than above. The polarisation is the dipole per area, which is ε₀ times the step. The moved electrons are those that cross the middle of a gap as the layers are put together.", "known_errors": ["Against measurements, r²SCAN+rVV10's mean absolute error, as a share of their mean, is 16% for the steps of BN's and four dichalcogenides' parallel stacks of 2 to 6 layers (chiefly Wang et al., arXiv:2108.07659, and Cao et al., arXiv:2407.20303; 14 values, mostly too low; 18% in changes between like cases, with 13 of 16 the right way; mark met); 0.3% for hexagonal layers' lattice constants, against their bulk crystals' (11 values, mostly too high; 2.2% in changes between like cases, with 53 of 53 the right way; mark met); 1.6% for the distances between layers' middles, against their bulk crystals' (13 values, mostly too high; 3.4% in changes between like cases, with 67 of 67 the right way; mark met). The marks are our own, and were set beforehand.", "r²SCAN+rVV10's steps are 10% off measured ones in bilayers and 20% in thicker stacks, for BN and dichalcogenides. It puts MoS₂'s above those of WS₂, MoSe₂ and WSe₂, where the one study of all four puts it lowest.", "The LDA has no long-range dispersion. Its binding energies in an early sample of bilayers differ from r²SCAN+rVV10's by 34% (144 cases, mostly below, and 50% at worst).", "Band edges and gaps weren't checked against measurements. These methods' gaps, HSE06's included, are usually under a free layer's quasiparticle gap."], "layers": [{"layer": "WS₂", "structure": "trigonal prismatic (H)", "r²SCAN+rVV10": {"own_lattice_constant_A": 3.173, "strain_percent": 0.0, "size_of_its_own_step_V": 0.0}}], "each_layer_against_the_one_below": ["parallel", "parallel", "antiparallel"], "lattice_constant_A": {"r²SCAN+rVV10": 3.173, "rev-vdW-DF2": 3.17, "optB86b-vdW": 3.168, "LDA": 3.131}, "binding_energy_meV_per_A2": {"r²SCAN+rVV10": 22.34, "LDA": 12.3}, "spacings_from_the_bottom_A": {"r²SCAN+rVV10": [3.129, 3.121, 3.137], "rev-vdW-DF2": [3.051, 3.05, 3.056], "optB86b-vdW": [3.066, 3.063, 3.073], "LDA": [2.936, 2.94, 2.942]}, "potential's_step_mV": {"r²SCAN+rVV10": -108.9, "rev-vdW-DF2": -122.3, "optB86b-vdW": -115.6, "LDA": -158.8, "HSE06-D3(BJ)": -97.9}, "methods_agree_on_its_sign": "yes", "polarisation_pC_per_m": {"r²SCAN+rVV10": -0.964, "rev-vdW-DF2": -1.083, "optB86b-vdW": -1.024, "LDA": -1.406, "HSE06-D3(BJ)": -0.867}, "rise_of_the_mean_potential_at_the_atoms_from_each_layer_to_the_next_mV": {"r²SCAN+rVV10": [-46.6, -55.1, -7.4], "rev-vdW-DF2": [-52.3, -61.2, -8.9], "rev-vdW-DF2 with spin–orbit coupling": [-51.7, -60.9, -9.1], "optB86b-vdW": [-49.7, -58.0, -8.0], "LDA": [-66.8, -79.1, -13.1], "HSE06": [-42.0, -49.5, -6.5]}, "electrons_moved_up_across_each_gap_1e12_per_cm2": {"r²SCAN+rVV10": [1.61, 1.69, 0.05]}, "gap_eV": {"r²SCAN+rVV10": 1.281, "rev-vdW-DF2": 1.113, "rev-vdW-DF2 with spin–orbit coupling": 0.99, "optB86b-vdW": 1.143, "LDA": 0.988, "HSE06": 1.683}, "valence_and_conduction_edges_against_the_vacuum_above_eV": {"r²SCAN+rVV10": [-5.378, -4.097], "rev-vdW-DF2": [-5.415, -4.302], "rev-vdW-DF2 with spin–orbit coupling": [-5.409, -4.419], "optB86b-vdW": [-5.382, -4.239], "LDA": [-5.342, -4.353], "HSE06": [-5.582, -3.899]}, "their_places": {"r²SCAN+rVV10": ["Γ, with 6%, 34%, 46% and 14% on the layers from the bottom", "K, with 100%, 0%, 0% and 0% on the layers from the bottom"], "rev-vdW-DF2 with spin–orbit coupling": ["Γ, with 6%, 33%, 48% and 14% on the layers from the bottom", "0.53 of the way from Γ to K, with 36%, 41%, 20% and 3% on the layers from the bottom"], "HSE06": ["Γ, with 7%, 35%, 45% and 13% on the layers from the bottom", "K, with 100%, 0%, 0% and 0% on the layers from the bottom"]}, "r²SCAN+rVV10_structure": {"cell_A": [[2.7482, -1.5867, 0.0], [2.7482, 1.5867, 0.0], [0.0, 0.0, 37.0]], "fractional_positions": {"S": "0.0000 0.0000 0.2040; 0.0000 0.0000 0.2886; 0.3333 0.3333 0.3732; 0.3333 0.3333 0.4578; 0.6667 0.6667 0.5421; 0.6667 0.6667 0.6267; 0.0000 0.0000 0.7115; 0.0000 0.0000 0.7961", "W": "0.3333 0.3333 0.2463; 0.6667 0.6667 0.4155; 0.0000 0.0000 0.5844; 0.6667 0.6667 0.7538"}}, "run_times": ["r²SCAN+rVV10 relaxation in VASP, 3 runs (3 atoms): 62 to 145 s each on 8 vCPUs (AMD EPYC).", "r²SCAN+rVV10 relaxation in VASP (12 atoms): 683 s on 16 vCPUs (AMD EPYC).", "r²SCAN+rVV10 single point and bands in VASP (12 atoms): 209 s on 32 vCPUs (Intel Xeon).", "rev-vdW-DF2 relaxation in VASP, 3 runs (3 to 12 atoms): 58 to 211 s each on 8 vCPUs (AMD EPYC).", "rev-vdW-DF2 single point and bands in VASP (12 atoms): 169 s on 16 vCPUs (AMD EPYC).", "rev-vdW-DF2 single point and bands with spin–orbit coupling in VASP (12 atoms): 759 s on 32 vCPUs (AMD EPYC).", "optB86b-vdW relaxation in VASP, 3 runs (3 to 12 atoms): 50 to 299 s each on 8 vCPUs (AMD EPYC).", "optB86b-vdW single point and bands in VASP (12 atoms): 287 s on 16 vCPUs (Intel Xeon).", "LDA relaxation in VASP, 3 runs (3 to 12 atoms): 27 to 378 s each on 8 vCPUs (AMD EPYC).", "LDA single point and bands in VASP (12 atoms): 219 s on 16 vCPUs (AMD EPYC).", "r²SCAN+rVV10 single points with spin in VASP (12 atoms): 1,713 s on 16 vCPUs (AMD EPYC).", "r²SCAN+rVV10 single points of the layers, together and alone, in VASP (12 atoms): 417 s on 16 vCPUs (AMD EPYC).", "HSE06-D3(BJ) single point in VASP (12 atoms): 1,623 s on 32 vCPUs (AMD EPYC)."]}